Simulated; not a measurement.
{"formula": "NaSmGeO4", "space_group": "Pnma", "property": "lattice thermal conductivity", "of": {"temperature_K": 300}, "method": {"name": "the phonons' Boltzmann equation with three-phonon, four-phonon and isotope scattering, and wave-like tunnelling between branches, on forces from r²SCAN", "program": "Our DFT code, phono3py 4.13 and FourPhonon 1.3, with our own scripts for the force constants", "known_error": "In our test of r²SCAN near 300 K on 44 crystals that are bonded in three dimensions, it lay typically 13% above single crystals' measured values and 50% above polycrystals', and one in ten was off by a factor of 2."}, "notes": ["The crystal is taken as perfectly ordered, and any mixing of its elements on one kind of site, as in a solid solution, would usually lower the conductivity, and greatly if their masses differ widely.", "The conductivity is a mean over directions, for the perfect lattice as it is at 0 K, whether or not that survives to this temperature.", "The force constants were fitted to the forces in 50 randomly displaced supercells, with Born charges found by perturbation theory in our DFT code with r²SCAN.", "The strongest bonds set the cubic forces' share, which says little of a loosely held atom.", "The carriers' medians are weighted by the heat that each mode carries, and that of the free path needn't be the product of the other two. These medians follow whichever modes still carry the heat, so more scattering can raise them.", "Branches are counted from the lowest at each wavevector.", "The phonons' mesh has 189 wavevectors, and a listed mode's share of the heat is that of all its equivalent wavevectors together. The modes nearest Γ also stand for the longer waves that the mesh misses, so their shares, and those of the lowest frequencies, depend on the mesh.", "Tunnelling between branches is in the conductivity, and is left out of the shares of the heat and of the medians.", "The 4f levels of Sm, which scatter phonons and hold heat in a real crystal, are left out.", "An element's sites are numbered in the order in which the structure lists them.", "Wavevectors q are in the reciprocal axes of the conventional cell.", "Our tests of these vibrations against measurement had no crystal with a partly filled 4f shell in the core.", "The remaining notes are on the crystal's structure and ground state.", "Sm is calculated as trivalent, with its 4f electrons held in the core, so their moment and levels are left out. Its PAW file is pslibrary's, regenerated with an added f projector that was set by agreement with VASP.", "Sm's empty 4f level may really lie below the conduction band, and narrow the gap.", "The gap in r²SCAN is usually too narrow, unless a real 4f level lies inside it."], "values": {"conductivity_W_per_m_K": 3.5, "conductivity_by_axis_W_per_m_K": {"a": 2.9, "b": 4.3, "c": 3.3}, "isotopically_pure_conductivity_W_per_m_K": 3.6, "conductivity_in_100_nm_grains_W_per_m_K": 2.5, "conductivity_by_axis_within_one_100_nm_grain_W_per_m_K": {"a": 2.1, "b": 3.2, "c": 2.4}, "frequency_below_which_heat_is_carried_in_100_nm_grains_cm-1": {"50%": 65, "90%": 177}, "percent_of_heat_by_the_lowest_three_branches_in_100_nm_grains": 54, "lattice_thermal_diffusivity_mm2_per_s": 1.6, "isochoric_heat_capacity_MJ_per_m3_K": 2.24, "heat_carriers": {"median_free_path_nm": 29, "median_speed_km_per_s": 2.6, "median_lifetime_ps": 10, "percent_of_heat_capacity_that_carries_half_the_heat": 0.88}, "frequency_below_which_heat_is_carried_cm-1": {"50%": 51, "90%": 131}, "percent_of_heat_by_frequency_cm-1": {"0 to 50": 45, "50 to 100": 38, "100 to 150": 8, "150 to 200": 2, "200 to 250": 1, "250 to 300": 1, "over 300": 5}, "percent_of_heat_by_branch": {"1": 24, "2": 29, "3": 12, "4": 7, "5": 6, "6": 2, "7 to 84": 20}, "modes_that_carry_the_most_heat": [{"branch": 2, "at": "q = (0, 1/7, 1/9)", "equivalent_wavevectors": 4, "frequency_cm-1": 29, "speed_km_per_s": 2.8, "lifetime_ps": 58, "percent_of_heat": 4.3}, {"branch": 3, "at": "q = (0, 1/7, 0)", "equivalent_wavevectors": 2, "frequency_cm-1": 39, "speed_km_per_s": 5.2, "lifetime_ps": 27, "percent_of_heat": 3.9}, {"branch": 2, "at": "q = (1/3, 0, 1/9)", "equivalent_wavevectors": 4, "frequency_cm-1": 33, "speed_km_per_s": 2.7, "lifetime_ps": 43, "percent_of_heat": 3.7}, {"branch": 1, "at": "q = (1/3, 1/7, 0)", "equivalent_wavevectors": 4, "frequency_cm-1": 33, "speed_km_per_s": 2.7, "lifetime_ps": 37, "percent_of_heat": 3.1}, {"branch": 1, "at": "q = (1/3, 1/7, 1/9)", "equivalent_wavevectors": 8, "frequency_cm-1": 38, "speed_km_per_s": 2.6, "lifetime_ps": 21, "percent_of_heat": 3.0}, {"branch": 3, "at": "q = (0, 0, 1/9)", "equivalent_wavevectors": 2, "frequency_cm-1": 36, "speed_km_per_s": 5.0, "lifetime_ps": 23, "percent_of_heat": 2.9}, {"branch": 2, "at": "q = (1/3, 1/7, 1/9)", "equivalent_wavevectors": 8, "frequency_cm-1": 39, "speed_km_per_s": 2.7, "lifetime_ps": 20, "percent_of_heat": 2.9}, {"branch": 2, "at": "q = (0, 1/7, 0)", "equivalent_wavevectors": 2, "frequency_cm-1": 21, "speed_km_per_s": 2.9, "lifetime_ps": 65, "percent_of_heat": 2.8}], "heat_capacity_weighted_anharmonic_linewidth_percent_of_frequency": 2.4, "cubic_forces_at_classical_thermal_displacements_percent_of_harmonic": 16, "four_phonon_percent_of_heat_carrying_phonons_scattering": 5, "tunnelling_percent_of_conductivity": 8}, "structure": {"cell": {"a": 11.617, "b": 6.585, "c": 5.307}, "sites": [["Na", "4a", 0, 0, 0], ["Sm", "4c", 0.2214, 0.25, 0.5008], ["Ge", "4c", 0.4053, 0.25, 0.0615], ["O", "4c", 0.0444, 0.25, 0.3147], ["O", "4c", 0.393, 0.25, 0.7366], ["O", "8d", 0.1699, 0.5456, 0.7102]], "relaxed_in": "r²SCAN", "starting_structure": "a calculated one from the Materials Project"}, "ground_state": {"method": "r²SCAN", "program": "our DFT code", "energy_above_hull_meV_per_atom": 0, "magnetic_order_without_4f_moments": "none"}, "notes_on_the_results": {"notes": ["The conductivity would be 6% higher without four-phonon scattering, and unchanged in the relaxation-time approximation.", "Our own correction for the longest sound waves, which phono3py's mesh samples poorly, gives 14% of the conductivity.", "The grains' walls are taken to scatter every phonon. The conductivity in grains includes 0.30 W/(m K) of tunnelling, which was calculated again with the walls' scattering added to the modes' widths. The values by axis within one grain include tunnelling.", "Tunnelling isn't calculated again for the mean values without four-phonon scattering and with one isotope of each element, but is held at 0.30 W/(m K).", "By the fitted force constants, the lowest optical mode at Γ is 60 cm⁻¹, moving the atoms mostly along b, with 74% of its kinetic energy on Sm, 16% on Ge and 11% on O; and the lowest mode of the waves that double the cell, at q = (1/2, 0, 0), is 39 cm⁻¹, moving the atoms mostly along b, with 55% of its kinetic energy on Sm, 21% on Ge and 17% on O (10% on O3). Under 40 cm⁻¹ the fit can be off by tens of cm⁻¹, and can hide a weak instability. A mode can be low because its atoms are heavy, so these shares needn't show which atom is held most loosely.", "A separate calculation of its harmonic spectrum, by frozen waves, found no imaginary mode at its own wavevectors."]}, "run_times": {"this_property": ["Drawing of randomly displaced supercells: 2 s on 4 vCPUs (AMD EPYC).", "Our DFT code, r²SCAN single point, 50 runs: from 10 s (84 atoms, 4 k-points) to 39 s (140 atoms, 6 k-points) on 16 vCPUs (AMD EPYC), summing to 14 min.", "Our DFT code, r²SCAN single point, 4 runs (84 atoms, 2 k-points): 21 s each on 4 vCPUs (AMD EPYC), summing to 84 s.", "Our DFT code, r²SCAN DFPT permittivity and Born charges with their ground state (28 atoms, 24 k-points, 96-point k-mesh for the field's response in a reduced basis): 4.4 min on 16 vCPUs (AMD EPYC).", "phono3py and FourPhonon, phonon Boltzmann transport with three-phonon scattering and randomly sampled four-phonon processes, after a fit of force constants to given forces (28 atoms, 189 three-phonon q-points): 5.3 min on 16 vCPUs (Intel Xeon).", "Together these used 6.4 vCPU-hours."]}}